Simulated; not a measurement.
{"formula": "Rb2Zn2SbAs", "space_group": "P-6m2", "property": "optical response and colour of a metal", "method": {"name": "r²SCAN+rVV10", "program": "dft", "known_error": "In our tests on 21 metals, its reflectance near 633 nm missed the measured one by 4 percentage points in the median, but by 19 to 28 in copper, TiN and AuAl₂, and in an earlier test by 38 in VN."}, "notes": ["The spectrum is that of independent particles, without local fields or spin–orbit coupling. The free electrons' damping isn't calculated, but taken as 0.1 eV. The transitions between bands are smeared by 0.1 eV, and their lifetimes, which would smooth peaks and dips, are left out.", "A reflectance is a flat surface's at normal incidence, and the colour is that of its mirror reflection in daylight. They and ε are means over polarisations. The film is free-standing and has that mean ε, and the sunlight is AM1.5G. The sphere is far smaller than the wavelength, and a value for a range is a mean over photon energy."], "caution": "Some of these results are doubtful; see the notes after them.", "values": {"unscreened_plasma_energy_of_free_electrons_eV": null, "polarisation_of_plasmon_and_onset": "none, as they are those of the mean ε", "lowest_plasmon_eV": null, "interband_onset_eV": 0.75, "reflectance_percent": {"450 nm": 32, "550 nm": 33, "633 nm": 31, "650 nm": 30}, "permittivity_at_633_nm": {"ε1": 12, "ε2": 4.5}, "interband_ε2": {"0.5 eV": 0.13, "0.75 eV": 0.99, "1 eV": 3.1, "1.25 eV": 2.3, "1.5 eV": 2.4, "2 eV": 5.0, "3 eV": 9.4, "5 eV": 4.7}, "colour_CIELAB": {"L*": 64, "a*": -1, "b*": 0, "C*": 1}, "sunlight_absorbed_by_an_opaque_piece_percent": 70, "daylight_through_a_10_nm_film_percent": 46, "width_of_hyperbolic_range_eV": 0.0, "absorption_of_a_small_sphere_in_water_um2_per_um3": {"400 to 700 nm": 6.5, "700 to 1350 nm": 1.5}, "mean_interband_ε2_from_800_to_2500_nm": 1.9}, "structure": {"cell": {"a": 4.39, "c": 10.944}, "sites": [["Rb", "2g", 0, 0, 0.2422], ["Zn", "1c", "1/3", "2/3", 0], ["Zn", "1f", "2/3", "1/3", 0.5], ["Sb", "1d", "1/3", "2/3", 0.5], ["As", "1e", "2/3", "1/3", 0]], "relaxed_in": "r²SCAN+rVV10", "starting_structure": "a calculated one from the Open Quantum Materials Database"}, "ground_state": {"method": "r²SCAN+rVV10", "program": "dft", "energy_above_hull_meV_per_atom": 27, "magnetic_order": "none"}, "notes_on_the_results": {"notes": ["In this method it is a semimetal, whose few free carriers depend on how the Fermi level is smeared. Their plasma energy comes out about 0.4 eV (0.5 across c and 0.1 along c), which is too rough to count as a value, and the plasmon gets none either.", "Up to 8 eV, the mean ε₂ of the transitions between bands has local peaks of 3.1 at 1.0 eV, 14 at 3.4 eV and 6.0 at 6.0 eV. It first reaches 1 at 0.75 eV.", "At 633 nm, by axis, ε is 15 + 6.7i across c and 6.3 + 0.10i along c. Depending on the polarisation, it reflects 37% across c and 18% along c, a contrast of 19 points.", "The absorption of a small sphere of it in water has no strong, clear peak between 0.5 and 5 eV, but rises to 79 μm² per μm³ by 5 eV. The sphere's plasmon needs ε₁ near −3.5 and a small ε₂.", "From 3.70 eV to 6.21 eV, ε₁ is negative for one polarisation and positive for another, and that is the widest of several such stretches. But to count as hyperbolic it has to be larger in size than ε₂ in both, and no such range is 0.05 eV wide. Within that stretch it comes nearest at 4.44 eV, where ε is −4.0 + 6.6i across c and 4.7 + 3.8i along c.", "The remaining notes are on the crystal's structure and ground state.", "The ground state's bands, in r²SCAN+rVV10, touch or overlap only slightly, and that functional can close a real gap."]}, "run_times": {"this_property": ["r²SCAN+rVV10 single point with independent-particle optics (6 atoms, 400 k-points, 87 bands, k·p interpolation between the k-points): 57 s on 4 vCPUs (Intel Xeon)."]}}